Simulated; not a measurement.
{"formula": "InAs", "space_group": "F-43m", "property": "the band gap in LAK, TASK, mTASK or HLE17, semilocal stand-ins for a hybrid", "method": {"name": "a meta-GGA made for gaps, starting from the crystal as relaxed in r²SCAN+rVV10", "program": "VASP 6.6.1", "settings": {"functional": "HLE17"}, "run_in": "HLE17", "in_general": "Each meta-GGA is self-consistent on the ground state's structure and magnetic order, without spin–orbit coupling. In our tests against measured gaps, mean errors for s–p semiconductors and wide-gap insulators were: TASK +0.1 and −0.5 eV, mTASK +0.4 and +0.5, LAK −0.2 and −2.4, HLE17 −0.3 and −1.7, and r²SCAN −0.6 and −2.5. All were low for oxides with empty d shells, and TASK averaged −0.7 in oxides and fluorides. VASP gives the levels, and our own scripts find the band edges. Any check in GPAW calls Libxc through a wrapper of our own for LAK and HLE17, and makes some of its PAW files afresh.", "caveats": ["HLE17's authors scaled its exchange and correlation empirically, partly to match semiconductors' measured band gaps, and this crystal may have been among those used."]}, "values": {"band_gap_in_HLE17_in_eV": 0, "excess_of_the_least_direct_gap_over_the_band_gap_in_HLE17_in_eV": null}, "structure": {"cell": {"a": 6.083}, "sites": [["In", "4a", 0, 0, 0], ["As", "4c", 0.25, 0.25, 0.25]], "relaxed_in": "r²SCAN+rVV10", "starting_structure": "a measured one from the Crystallography Open Database"}, "notes_on_the_results": {"notes": ["Band gap in HLE17, by VASP, on the structure that r²SCAN+rVV10 gave: none, or under 0.05 eV, as the valence and conduction bands touch or nearly do. Both edges are at Γ. The bands cross or nearly do, for instance at Γ.", "Band gap in r²SCAN+rVV10 itself, by our DFT code in the ground state: 0.13 eV, direct, at Γ."]}, "run_times": {"this_calculation": ["VASP, HLE17 ground state and band-edge search (2 atoms, 7×7×7 k-mesh): 57 s on 16 vCPUs (AMD EPYC)."]}}